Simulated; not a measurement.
{"formula": "LaAg2Al2", "space_group": "P4/nmm", "property": "optical response and colour of a metal", "method": {"name": "r²SCAN", "program": "dft", "known_error": "In our tests on 21 metals, its reflectance near 633 nm missed the measured one by 4 percentage points in the median, but by 19 to 28 in copper, TiN and AuAl₂, and in an earlier test by 38 in VN."}, "notes": ["The spectrum is that of independent particles, without local fields or spin–orbit coupling. The free electrons' damping isn't calculated, but taken as 0.1 eV. The transitions between bands are smeared by 0.1 eV, and their lifetimes, which would smooth peaks and dips, are left out.", "A reflectance is a flat surface's at normal incidence, and the colour is that of its mirror reflection in daylight. They and ε are means over polarisations. The film is free-standing and has that mean ε, and the sunlight is AM1.5G. The sphere is far smaller than the wavelength, and a value for a range is a mean over photon energy.", "r²SCAN puts the filled d bands of Ag too high, so any transitions from them begin too low, in a true metal by some tenths of an eV. r²SCAN misplaces the f levels of La, so the transitions from or to them are unreliable.", "The lowest plasmon is taken as the first energy at which ε₁ rises through zero with an ε₂ under 2, or under 5 if that zero is sharp. The strongest peak of energy loss can lie far higher. Over 8 eV ε₁ often grazes zero, so the plasmon can be many eV wide, and another zero could have counted. Its energy hasn't been tested against measurement."], "values": {"unscreened_plasma_energy_of_free_electrons_eV": 4.73, "least_unscreened_plasma_energy_over_polarisations_eV": 4.0, "polarisation_of_plasmon_and_onset": "across c", "lowest_plasmon_eV": 11.82, "interband_onset_eV": null, "reflectance_percent": {"450 nm": 55, "550 nm": 54, "633 nm": 52, "650 nm": 52}, "permittivity_at_633_nm": {"ε1": -2.6, "ε2": 15}, "interband_ε2": {"0.5 eV": 63, "0.75 eV": 39, "1 eV": 24, "1.25 eV": 20, "1.5 eV": 16, "2 eV": 15, "3 eV": 6.4, "5 eV": 8.4}, "plasmonic_quality_−ε1/ε2_at_633_nm": 0.17, "colour_CIELAB": {"L*": 79, "a*": -2, "b*": 1, "C*": 2}, "sunlight_absorbed_by_an_opaque_piece_percent": 38, "daylight_through_a_10_nm_film_percent": 31, "width_of_hyperbolic_range_eV": 0.0, "absorption_of_a_small_sphere_in_water_um2_per_um3": {"400 to 700 nm": 26, "700 to 1350 nm": 6.8}, "mean_interband_ε2_from_800_to_2500_nm": 29}, "structure": {"origin_choice": 2, "cell": {"a": 4.447, "c": 10.792}, "sites": [["La", "2c", 0.25, 0.25, 0.2509], ["Ag", "2a", 0.75, 0.25, 0], ["Ag", "2c", 0.25, 0.25, 0.6298], ["Al", "2b", 0.75, 0.25, 0.5], ["Al", "2c", 0.25, 0.25, 0.8687]], "relaxed_in": "r²SCAN", "starting_structure": "a calculated one from the Alexandria database"}, "ground_state": {"method": "r²SCAN", "program": "dft", "energy_above_hull_meV_per_atom": 25, "magnetic_order": "none"}, "notes_on_the_results": {"notes": ["The free electrons' plasma energy is 4.73 eV (5.1 across c and 4.0 along c). The plasmon is given for light polarised across c, where the crystal conducts best. That polarisation's ε₁ first rises through zero at 3.14 eV, but with an ε₂ of 5.6 that is too damped to count as a plasmon. The lowest zero that is sharp, or has little loss, is the plasmon at 11.82 eV.", "Up to 8 eV, the mean ε₂ of the transitions between bands has a local peak of 9.3 at 4.6 eV. For light polarised across c, the ε₂ of the transitions between bands is already over 1 at 0.3 eV, the lowest energy that is looked at, so no onset is given. A clear window, in which it stays under 1 just above the plasmon, is looked for only where the plasmon lies under 5 eV.", "At 633 nm, by axis, ε is −3.2 + 18i across c and −1.4 + 9.7i along c. Depending on the polarisation, it reflects 55% across c and 45% along c, a contrast of 10 points.", "Between 0.5 and 5 eV, a small sphere of it in water absorbs with its most prominent peak at 2.92 eV, where its cross-section for each volume is 48 μm² per μm³ and ε is −2.6 + 5.7i for the polarisation that absorbs most. By 5 eV that cross-section has risen further, to 64. The sphere's plasmon needs ε₁ near −3.5 and a small ε₂.", "From 4.03 eV to 4.32 eV, ε₁ is negative for one polarisation and positive for another, and that is the widest of several such stretches. But to count as hyperbolic it has to be larger in size than ε₂ in both, and no such range is 0.05 eV wide. Within that stretch it comes nearest at 4.16 eV, where ε is −0.59 + 8.8i across c and 0.95 + 9.0i along c."]}, "run_times": {"this_property": ["r²SCAN single point with independent-particle optics (10 atoms, 294 k-points, 85 empty bands, k·p interpolation between the k-points): 23 min on 4 vCPUs (AMD EPYC)."]}}